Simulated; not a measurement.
{"formula": "BaBiBS4", "space_group": "P2_1/m", "property": "spin–orbit splittings at the band edges", "method": {"name": "r²SCAN with spin–orbit coupling", "program": "dft", "known_error": "In our tests on 11 semiconductors with no atom heavier than tellurium, r²SCAN's split-off energies were typically 5% under the measured ones (in Carrier and Wei, arXiv:cond-mat/0403409), while its gaps are usually too narrow, and its spin splittings have had only one test against measurement (Sakano et al., arXiv:1205.3005)."}, "notes": ["The bands, and so the gap, were made self-consistent with spin–orbit coupling, with no atom moved.", "The crystal has an inversion, which with time reversal keeps every level twofold, so no band's spins are split.", "Coordinates of k are in the reciprocal axes of the conventional cell.", "The remaining notes are on the crystal's structure and ground state.", "Without spin–orbit coupling, the gap in r²SCAN of a compound of Pb, Bi or Po can be far wider than the real one, as it is in PbTe and Bi₂Te₃.", "With spin–orbit coupling a gap in r²SCAN is usually too narrow, so it needn't be nearer the real one than the gap without."], "caution": "The crystal's structure or ground state is in some doubt; see the notes after the results.", "values": {"r²SCAN_gap_without_the_coupling_eV": 2.06, "r²SCAN_gap_with_the_coupling_eV": 1.7, "valence_top_at": "zone-boundary point k = (0.5, 0, −0.5)", "conduction_bottom_at": "near k = (0, 0.35, 0.5)", "valence_spin_splitting_meV": 0, "valence_spin_splitting_coefficient_α_eV_Å": 0, "conduction_spin_splitting_meV": 0, "conduction_spin_splitting_coefficient_α_eV_Å": 0}, "measured": ["Measured on BaBiBS4 (C2/m): band gap 2.34 eV (experimental value quoted from Geng et al.)."], "structure": {"cell": {"a": 6.361, "b": 6.455, "c": 8.37, "beta": 108.53}, "sites": [["Ba", "2e", 0.2106, 0.25, 0.4291], ["Bi", "2e", 0.2635, 0.25, 0.9631], ["B", "2e", 0.7123, 0.25, 0.8102], ["S", "2e", 0.8904, 0.25, 0.0485], ["S", "2e", 0.8993, 0.25, 0.6635], ["S", "4f", 0.4798, 0.5119, 0.2347]], "relaxed_in": "r²SCAN", "starting_structure": "a calculated one from the Alexandria database"}, "ground_state": {"method": "r²SCAN", "program": "dft", "energy_above_hull_meV_per_atom": 45, "magnetic_order": "none"}, "notes_on_the_results": {"notes": ["Without the coupling, neither edge is a threefold level that lies clear of the other bands, so no split-off energy is given.", "The remaining notes are on the crystal's structure and ground state.", "The crystal lies 45 meV per atom above another structure of this formula, a measured one (COD 4316058) in space group C2/m."]}, "run_times": {"this_property": ["r²SCAN+SOC single point with band energies (14 atoms, 30 k-points, with a search for the band edges over many further k-points): 18 s on 16 vCPUs (AMD EPYC)."]}}